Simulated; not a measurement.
{"formula": "Ba4Ru3O10", "space_group": "Cmce", "property": "relaxed structure and ground state", "method": {"name": "LAK", "program": "VASP 6.6.1", "in_general": "The crystal is relaxed with density functional theory in VASP, a plane-wave PAW code, using LAK, a meta-GGA functional, with spin. DFT starts from a learned potential's guess (PET-MAD or PET-OMat) where that lies near the starting structure, and from the starting structure too where the guess goes far. A few collinear magnetic orders are tried wherever a moment survives, and the relaxation keeps the starting symmetry unless such an order lowers it. All this is at 0 K, for perfectly ordered crystals, without zero-point energy, spin–orbit coupling, a Hubbard U or long-range dispersion forces. VASP gives the energies, forces and stresses, and our own optimiser moves the atoms and the cell, with the stress corrected for the finite cutoff."}, "values": {"volume_Å3_per_atom": 15.42, "density_g_per_cm3": 6.41, "formation_energy_eV_per_atom": -2.223, "band_gap_eV": 0.28, "least_direct_gap_eV": 0.28, "magnetic_order": "antiferromagnetic", "net_spin_moment_μB_per_formula_unit": 0.0, "largest_atomic_spin_moment_μB": 1.32}, "structure": {"cell": {"a": 5.89, "b": 13.347, "c": 13.34}, "sites": [["Ba", "8f", 0, 0.0329, 0.3605], ["Ba", "8f", 0, 0.2391, 0.1117], ["Ru", "4a", 0, 0, 0], ["Ru", "8f", 0, 0.1269, 0.8506], ["O", "8e", 0.25, 0.3779, 0.25], ["O", "8f", 0, 0.0327, 0.1521], ["O", "8f", 0, 0.2309, 0.3499], ["O", "16g", 0.2281, 0.1115, 0.9647]], "relaxed_in": "LAK", "starting_structure": "a calculated one from the Materials Project", "before_relaxation": {"space_group": "Cmce", "cell": {"a": 5.823, "b": 13.325, "c": 13.107}, "sites": [["Ba", "8f", 0, 0.0352, 0.3616], ["Ba", "8f", 0, 0.2403, 0.1118], ["Ru", "4a", 0, 0, 0], ["Ru", "8f", 0, 0.1233, 0.8515], ["O", "8e", 0.25, 0.3796, 0.25], ["O", "8f", 0, 0.034, 0.1518], ["O", "8f", 0, 0.2334, 0.353], ["O", "16g", 0.2308, 0.1099, 0.9651]]}}, "notes_on_the_results": {"notes": ["Relaxed Ba₄Ru₃O₁₀: space group Cmce, 34 atoms in the primitive cell, 15.42 Å³ per atom, 6.41 g/cm³", "Neighbours: Ba1 has 10 O at 2.65 to 3.02 Å. Ba2 has 10 O at 2.75 to 3.18 Å [1 more O at 3.52 Å]. Ru1 has 6 O (4 at 2.06 and 2 at 2.08 Å) and 2 Ru at 2.61 Å [RuO₆ octahedron, angles 81 to 99°]. Ru2 has 6 O at 1.90 to 2.13 Å and 1 Ru at 2.61 Å [RuO₆ octahedron, uneven bonds, angles 82 to 96°]. O1 has 2 Ru at 1.99 Å (176° apart) and 4 Ba (2 at 2.94 and 2 at 3.00 Å). O2 and O4 have 2 Ru at 2.04 to 2.13 Å (77 to 79° apart) and 4 Ba at 2.75 to 3.02 Å. O3 has 1 Ru at 1.90 Å and 4 Ba (1 at 2.65, 2 at 2.99 and 1 at 3.18 Å). The shortest Ba–Ru distance is 3.48 Å and Ba–Ba 3.82 Å.", "Formation energy: −2.223 eV per atom, from bcc Ba (space group Im-3m), hcp Ru (space group P6_3/mmc) and O₂ molecules.", "Magnetism: antiferromagnetic, with no net moment. Spins are opposed in half of the Ru1–Ru2 pairs at 2.61 Å. The spins form (011) layers 2.4 Å apart, two up and two down. The pairs that O bridges at over 140° are Ru–O–Ru at 3.99 Å (176°), half opposed. The moments within atomic spheres, whose radii are about 0.4 of each atom's shortest bond and so grow with it, are Ru1 ±0.62 and ±0.35; Ru2 −1.32 to 1.32; O1 ±0.20 and ±0.15; O2 0.00; O3 ±0.25 and ±0.20; O4 ±0.09, ±0.06 and 0.00 μB.", "This is the lowest state found from 11 collinear starts. On the structure relaxed from parallel spins, rougher runs with fewer k-points give the states these energies in meV per magnetic atom, by the share of pairs that are opposed: parallel on Ru2 with Ru1 opposed, 0; all of Ru1–Ru2 at 2.62 Å, none of Ru2–Ru2 at 3.99 Å, none at 5.89 Å and all at 5.93 Å, +3.4; this order (3/4 of Ru1–Ru2 at 2.62 Å, half of Ru2–Ru2 at 3.99 Å, none at 5.89 Å and half at 5.93 Å), +19.5; all of Ru1–Ru2 at 2.62 Å, all of Ru2–Ru2 at 3.99 Å, none at 5.89 Å and none at 5.93 Å, +75. With each relaxed and with the full k-points, this state lies 7.8 meV per magnetic atom below the state whose large Ru spins are parallel. The list leaves out further states, from +21 up. The atoms that count as magnetic here are 5/6 of the Ru.", "This order strains the crystal by up to 0.2% and shifts atoms by up to 0.05 Å, which is averaged out in the structure above. Before that averaging, half of Ru1 has 6 O (2 at 2.03, 2 at 2.05 and 2 at 2.09 Å) and half has 6 O (2 at 2.06, 2 at 2.07 and 2 at 2.08 Å).", "Band gap (LAK): 0.28 eV, direct. That is in the zone of the magnetic cell, which is twice as large as the crystal's primitive cell and folds its bands."]}, "run_times": {"this_calculation": ["The learned potential PET-MAD, first guess at the structure, which DFT may not use (34 atoms): 12 s on 4 vCPUs (AMD EPYC).", "VASP, LAK single point, 2 runs (34 atoms, light settings): 20 min (12 k-points, spin-polarised) and 27 min (24 k-points) on 4 vCPUs (AMD EPYC).", "VASP, LAK single point, 13 runs (spin-polarised): from 9.8 min (34 atoms, 24 k-points, light settings) to 4.3 h (68 atoms, 12 k-points, light settings) on 16 vCPUs, summing to 15 h.", "VASP, LAK single point (68 atoms, 24 k-points, spin-polarised): 56 min on 32 vCPUs (AMD EPYC).", "The learned potential PET-OMat, finite-difference Hessian to precondition DFT's relaxation, 7 runs: from 9 s (34 atoms) to 36 s (68 atoms) on 4 vCPUs (AMD EPYC), summing to 2.5 min.", "VASP, LAK relaxation, 2 runs (34 atoms): 41 min (48 k-points, 5 steps) and 2.6 h (24 k-points, spin-polarised, 10 steps) on 16 vCPUs (AMD EPYC).", "VASP, LAK relaxation, 5 runs (spin-polarised): from 34 min (34 atoms, 48 k-points, 3 steps) to 5.0 h (68 atoms, 12 k-points, 8 steps) on 32 vCPUs, summing to 15 h.", "VASP, LAK single point with band energies (68 atoms, 24 k-points, bands at 111 k-points, spin-polarised): 6.9 h on 32 vCPUs (AMD EPYC).", "Together these used 1034 vCPU-hours."]}}